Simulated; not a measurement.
{"formula": "HfSbAs", "space_group": "P4/nmm", "property": "Mössbauer parameters", "of": {"nucleus": "121Sb"}, "method": {"name": "r²SCAN", "program": "dft", "known_error": "In our tests its isomer shifts missed 16 measured ones by 0.5 mm/s on average, and its quadrupole couplings missed 83 measured ones of various elements, three of them Sb's, by 10% in the median."}, "notes": ["The parameters are for atoms at rest. Velocities are for the γ ray of 37.13 keV. The coupling is eQVzz, for the ground level's tabulated quadrupole moment Q of −543 mb (Stone, IAEA, INDC(NDS)-0833, 2021).", "The isomer shift is against InSb, from the density at the nucleus by a straight line that is fitted to the measured shifts of 16 sites. In our tests that line put InSb itself at +0.47 mm/s, and not at zero. How well it ranks similar crystals hasn't been tested.", "Spin–orbit coupling is left out, which can move the gradients at and beside Hf and Sb. In our tests it moved some heavy elements' by next to nothing, and Bi's in Bi₂Se₃ by over half."], "structure": {"origin_choice": 2, "cell": {"a": 3.896, "c": 8.372}, "sites": [["Hf", "2c", 0.25, 0.25, 0.2475], ["Sb", "2c", 0.25, 0.25, 0.6174], ["As", "2a", 0.75, 0.25, 0]], "relaxed_in": "r²SCAN", "starting_structure": "a calculated one from the Alexandria database"}, "values": {"sites": {"Sb": {"isomer_shift_mm_per_s": 0.54, "quadrupole_coupling_mm_per_s": -2.65, "Vzz_1e21_V_per_m2": 6.05, "asymmetry": 0, "Vzz_axis": "along c (towards a neighbouring Hf)"}}}, "ground_state": {"method": "r²SCAN", "program": "dft", "energy_above_hull_meV_per_atom": 130, "magnetic_order": "none"}, "notes_on_the_results": {"notes": ["By Löwdin's projections, Sb's valence shell holds 1.58 s and 3.53 p electrons, of which the p orbital along the axis of Vzz holds 1.15 electrons, and the two across it 1.19 each on average. These counts move charge from anions to cations, so they compare only between sites with like neighbours, and to about 0.03 electron. In our tests an imbalance of under 0.2 electron followed the gradient poorly. In a few test crystals an s electron was worth about −19 mm/s of shift, and a p electron +1."]}, "run_times": {"this_property": ["r²SCAN single point with electric field gradients (6 atoms, 3,072 k-points): 16 s on 16 vCPUs (AMD EPYC).", "r²SCAN single point with electric field gradients (6 atoms, 1,440 k-points): 21 s on 4 vCPUs (AMD EPYC).", "r²SCAN single point (6 atoms, 648 k-points): 19 s on 4 vCPUs (AMD EPYC).", "Together these used 6.9 vCPU-minutes."]}}